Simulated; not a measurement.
{"material": "amorphous Si₂N₂O", "defect": "Te in place of Si", "method": "These results are calculated by density functional theory, in the hybrid HSE06 unless a key names another functional. The film is modelled by 6 periodic cells, with no surface, which were chosen from 32 for a low energy, a wide gap and few dangling bonds. First the learned potential PET-MAD-S 1.6 quenched 1 from the melt at about 60 K/ps, with springs to keep hot anions from pairing; learned NEP potentials quenched 5 from the melt at about 4 K/ps and a chosen density, with springs against gas molecules, and the learned PET-MAD-S 1.6 annealed those. r²SCAN then aged each by keeping whichever of over 100 local disturbances lowered it, and r²SCAN+rVV10 relaxed it to zero stress. Plain r²SCAN then relaxed its atoms once more. Each site is a random Si atom of a cell. The film only relaxes about the defect, and isn't melted or annealed with it, so an impurity that was there during growth may be bonded otherwise. Our plane-wave PAW DFT code relaxed each charge at fixed volume and spin, first in r²SCAN (500 eV) from distorted starts and from the neighbouring charges' structures, and then in HSE06 (450 eV) from the best of those, at the k-point (¼, ¼, ¼), with Γ too for the band edges. Spin–orbit coupling and zero-point motion are left out. Charged cells have Kumagai and Oba's correction, and vertical levels that of Gake et al., both in our own code, with the film's dielectric constants from perturbation theory in r²SCAN, at Γ in one to three of its cells.", "known_error": "In our tests, mostly on vacancies, H and main-group guests in oxides and nitrides, a site's thermodynamic level in HSE06 moved by 0.05 eV in VASP at the same structures (root mean square), by 0.2 in a cell four times as large, and by 0.2 with 60% more starts, which moved a mean of six sites by 0.1. Most hardly moved, and a few by 1 eV or more. Those starts moved HSE06's vertical levels by 0.4 eV, and formation energies in both HSE06 and r²SCAN by 0.2, apart from two sites in Si₃N₄. Where we compared them, HSE06's gaps of such cells lay from about 1.5 eV under measured ones (SiO₂ and AlN) to about 1 over (Nb₂O₅), so whether a level near an edge is in a real film's gap isn't settled.", "check_against_measurements": "We found no measured level of an identified defect in an amorphous nitride. In HSE06, eleven vertical levels in amorphous oxides were 0.9 eV from measured absorption, photoemission and detrapping energies (root mean square), which misses our bar of 0.6, though an absorption also has the attraction that these leave out. The error in a change was 1.2 eV, against 2.1 for predicting none. HSE06's thermodynamic levels in two silicate glasses failed against redox potentials in melts: under 80% of pairs were in order, and changes were worse than predicting none. A melt compensates each charge and these cells don't, and the errors follow the defect's charge, by about 1 eV for each unit.", "definitions": "A level is the Fermi level at which two relaxed charges are equal in energy, whatever barrier lies between them. A vertical level keeps the atoms of its first charge, and has no attraction between electron and hole. Each method's edges are its own highest filled and lowest empty levels of the same cell with nothing added. They can be tail states, and they and the film's own traps can lie on the miscoordinated atoms that a fast quench leaves. U is the level at which a charge gains an electron less that at which it loses one. It is given only at sites where every carrier is on or beside the defect, and the spin on the Te changes in both steps with no bond between anions made or broken, so its mean needn't be the difference of the mean levels. A carrier counts as spread if under about half of it lies in a sphere of 15 atoms' volume. So small a cell can't hold a shallow, hydrogen-like state. A state with no unpaired electron is spin-restricted. Each method has its own state of each charge, which is the lowest that it found, except that one with a spread carrier has to be 0.7 eV lower to count, and one with a carrier trapped elsewhere 0.5 eV. Charges that weren't tried can be lower, as the film itself can trap further carriers. A bond is any contact within 0.45 Å of the covalent radii's sum that no third atom bridges at over 80°. Formation energies have the Fermi level at the method's own valence edge, and exchange atoms with trigonal Te and Si. They leave out what the glass itself gained, where undoing the defect shows a gain. If the Te held all the change, its formal valence would be the charge plus 4. An atom's spin or share is that in its Voronoi cell.", "charges_tried": ["+2", "+1", "0", "−1"], "site": "1 of 6", "place_angstrom": [9.22, 4.12, 10.12], "bonds_of_the_Si_that_was_there_in_r2scan": "O at 1.65, N at 1.73, N at 1.76, N at 1.76 Å", "the_host_cells_atoms_by_number_of_bonds_in_r2scan": {"N": {"3": 44}, "O": {"2": 22}, "Si": {"4": 44}}, "structure_before_relaxing_made_from_the_r2scan_host": {"lattice_angstrom": [[11.022, -0.137, 0.061], [-0.137, 10.921, 0.035], [0.061, 0.035, 10.791]], "positions_angstrom": {"N1": [3.45, 0.89, 3.95], "N2": [7.99, 3.3, 9.17], "N3": [1.53, 9.65, 4.34], "N4": [6.12, 5.06, 7.89], "N5": [3.49, 0.44, 9.02], "N6": [10.26, 2.83, 3.14], "N7": [5.55, 7.4, 6.23], "N8": [6.37, 1.04, 4.39], "N9": [5.03, 4.61, 10.49], "N10": [3.64, 9.05, 10.58], "N11": [4.93, 0.68, 6.58], "N12": [4.88, 2.7, 8.5], "N13": [4.54, 2.79, 2.05], "N14": [6.62, 2.12, 0.44], "N15": [1.38, 8.79, 1.58], "N16": [0.16, 9.2, 6.72], "N17": [6.08, 4.74, 2.17], "N18": [4.64, 6.94, 9.14], "N19": [0.5, 1.02, 10.42], "N20": [4.67, 9.4, 4.94], "N21": [1.73, 7.89, 9.53], "N22": [10.86, 1.03, 7.78], "N23": [0.22, 6.28, 5.93], "N24": [6.95, 2.76, 6.6], "N25": [2.53, 2.38, 7.16], "N26": [7.3, 9.43, 4.46], "N27": [10.36, 9.59, 9.31], "N28": [8.84, 5.11, 7.34], "N29": [10.56, 7.89, 3.03], "N30": [3.05, 0.75, 0.91], "N31": [2.53, 7.8, 6.18], "N32": [8.3, 6.75, 2.13], "N33": [10.37, 7.36, 0.24], "N34": [9.1, 0.98, 10.05], "N35": [9.21, 7.87, 5.26], "N36": [0.75, 1.43, 5.12], "N37": [8.6, 5.72, 10.04], "N38": [2.05, 6.96, 3.7], "N39": [0.64, 3.85, 7.04], "N40": [9.26, 0.19, 4.24], "N41": [9.79, 4.44, 0.94], "N42": [3.1, 6.57, 0.95], "N43": [4.09, 9.12, 7.78], "N44": [10.11, 7.2, 8.21], "O45": [8.88, 10.09, 6.84], "O46": [9.87, 9.85, 1.2], "O47": [10.54, 3.34, 9.5], "O48": [2.37, 10.61, 6.56], "O49": [6.84, 0.93, 8.58], "O50": [6.06, 7.17, 3.55], "O51": [3.49, 4.93, 3.18], "O52": [5.25, 3.57, 4.64], "O53": [3.29, 4.76, 8.22], "O54": [2.64, 5.07, 5.75], "O55": [0.96, 5.16, 2.22], "O56": [7.74, 3.3, 3.99], "O57": [2.48, 2.73, 9.91], "O58": [1.22, 2.88, 1.32], "O59": [0.76, 0.7, 2.84], "O60": [7.61, 0.08, 2.02], "O61": [5.17, 0.2, 2.26], "O62": [9.73, 3.52, 5.61], "O63": [5.55, 10.76, 10.72], "O64": [5.86, 6.99, 0.84], "O65": [9.43, 5.41, 3.97], "O66": [7.38, 7.38, 8.23], "Si67": [5.92, 6.76, 7.84], "Si68": [9.25, 3.81, 4.11], "Si69": [10.39, 4.69, 6.56], "Si70": [5.65, 3.52, 0.91], "Si71": [5.9, 1.73, 7.52], "Si72": [6.59, 2.67, 4.93], "Si73": [6.59, 6.4, 2.18], "Si74": [6.31, 0.56, 1.16], "Si75": [4.82, 4.06, 3.15], "Si76": [1.79, 0.45, 4.12], "Si77": [10.37, 7.54, 6.53], "Si78": [-0.01, 8.1, 9.4], "Si79": [3.89, 10.71, 10.58], "Si80": [7.62, 0.06, 3.66], "Si81": [3.29, 2.1, 8.67], "Si82": [8.79, 9.6, 5.28], "Si83": [3.92, 1.23, 2.32], "Si84": [9.26, 6.14, 0.75], "Si85": [4.81, 4.37, 8.78], "Si86": [4.87, 0.24, 4.88], "Si87": [6.03, 8.3, 4.73], "Si88": [10.08, 10.69, 10.61], "Si89": [1.87, 6.44, 5.35], "Si90": [4.15, 8.36, 6.25], "Si91": [1.65, 9.28, 5.99], "Si92": [9.28, 7.0, 3.66], "Si93": [0.86, 2.12, 6.69], "Si94": [7.5, 4.04, 7.65], "Si95": [10.61, 1.26, 3.86], "Si96": [2.34, 4.12, 7.06], "Si97": [3.67, 10.72, 7.55], "Si98": [4.69, 6.29, 10.82], "Si99": [10.53, 1.73, 9.34], "Si100": [10.69, 8.48, 1.47], "Si101": [2.33, 8.04, 0.41], "Si102": [8.66, 6.42, 8.5], "Si103": [7.6, 1.76, 9.76], "Si104": [0.05, 3.86, 1.82], "Si105": [10.28, 10.24, 7.7], "Si106": [1.23, 8.39, 3.25], "Si107": [1.76, 1.75, 0.3], "Si108": [2.42, 5.86, 2.42], "Si109": [3.47, 8.23, 9.07], "Te110": [9.22, 4.12, 10.12]}}, "gap_in_hse06_ev": 5.14, "gap_in_r2scan_ev": 4.16, "levels": [{"charges": "+2/+1", "above_valence_edge_in_hse06_ev": -0.69, "below_conduction_edge_in_hse06_ev": 5.83, "above_valence_edge_in_r2scan_ev": -0.6, "notes_on_hse06": ["Here it lies below the valence edge, so charge +2 is at best metastable."]}, {"charges": "+1/0", "above_valence_edge_in_hse06_ev": 0.27, "below_conduction_edge_in_hse06_ev": 4.87, "above_valence_edge_in_r2scan_ev": -0.24}, {"charges": "0/−1", "above_valence_edge_in_hse06_ev": 3.83, "below_conduction_edge_in_hse06_ev": 1.31, "above_valence_edge_in_r2scan_ev": 3.08}], "vertical_levels": [{"from_charge": "+2", "to_charge": "+1", "above_valence_edge_in_hse06_ev": 0.27, "below_conduction_edge_in_hse06_ev": 4.87}, {"from_charge": "+1", "to_charge": "0", "above_valence_edge_in_hse06_ev": 1.1, "below_conduction_edge_in_hse06_ev": 4.03}, {"from_charge": "0", "to_charge": "−1", "above_valence_edge_in_hse06_ev": 5.07, "below_conduction_edge_in_hse06_ev": 0.06}, {"from_charge": "−1", "to_charge": "0", "above_valence_edge_in_hse06_ev": 2.57, "below_conduction_edge_in_hse06_ev": 2.56}], "u_by_charge_in_hse06_ev": {"+1": 0.96, "0": 3.56}, "states_in_hse06": [{"charge": "+2", "unpaired_electrons": 0, "formation_energy_in_r2scan_ev": 6.1, "correction_included_in_hse06_ev": 1.44, "bonds_of_the_added_Te": "O at 1.88, N at 1.92, N at 1.93, N at 1.95 Å", "other_minima": [{"uncorrected_energy_over_this_in_hse06_ev": -0.48, "unpaired_electrons": 2, "carriers": "some trapped elsewhere in the film"}], "unpaired_electrons_tried_in_either_method": [0, 2], "starts": {"HSE06": 2, "r²SCAN": 14}, "largest_force_ev_per_angstrom": 0.018, "relaxed_positions_of_atoms_that_moved_over_0.15_angstrom": {"N2": [7.86, 3.16, 8.97], "N41": [9.91, 4.55, 1.1], "O49": [6.79, 0.84, 8.45], "Si94": [7.43, 4.08, 7.51], "Si103": [7.49, 1.61, 9.65], "Si104": [0.18, 3.83, 1.96], "Te110": [9.0, 3.89, 10.35]}}, {"charge": "+1", "unpaired_electrons": 1, "carriers": "on or beside the defect", "lowest_of_the_charges_tried_at_fermi_levels": "below 0.27 eV", "formation_energy_in_r2scan_ev": 5.5, "correction_included_in_hse06_ev": 0.45, "bonds_of_the_added_Te": "O at 1.91, N at 1.95, N at 2.00, N at 2.07 Å", "atoms_with_most_spin": [{"atom": "N41", "spin": 0.41, "from_the_added_atom_angstrom": 2.1, "bonds": "Si at 1.76, Si at 1.79, Te at 2.07 Å"}, {"atom": "Te110", "spin": 0.21}, {"atom": "N2", "spin": 0.15, "from_the_added_atom_angstrom": 2.0, "bonds": "Si at 1.71, Si at 1.74, Te at 2.00 Å"}], "unpaired_electrons_tried_in_either_method": [1], "starts": {"HSE06": 2, "r²SCAN": 10}, "largest_force_ev_per_angstrom": 0.02, "relaxed_positions_of_atoms_that_moved_over_0.15_angstrom": {"N2": [7.84, 3.18, 9.02], "N37": [8.58, 5.71, 10.2], "N41": [10.14, 4.7, 1.13], "O49": [6.75, 0.81, 8.47], "O51": [3.76, 5.15, 3.25], "O55": [1.24, 5.03, 2.47], "Si84": [9.34, 6.27, 0.83], "Si103": [7.48, 1.63, 9.65], "Si104": [0.25, 3.87, 2.0], "Si108": [2.59, 5.93, 2.5], "Te110": [8.96, 3.83, 10.54]}}, {"charge": "0", "unpaired_electrons": 0, "carriers": "on or beside the defect", "lowest_of_the_charges_tried_at_fermi_levels": "above 0.27 eV and below 3.83 eV", "formation_energy_in_r2scan_ev": 5.25, "bonds_of_the_added_Te": "O at 1.94, N at 1.97, N at 2.09, N at 2.10 Å", "unpaired_electrons_tried_in_either_method": [0, 2], "starts": {"HSE06": 1, "r²SCAN": 20}, "largest_force_ev_per_angstrom": 0.032, "relaxed_positions_of_atoms_that_moved_over_0.15_angstrom": {"N2": [7.84, 3.19, 9.04], "N17": [6.22, 4.68, 2.1], "N37": [8.62, 5.68, 10.25], "N41": [10.24, 4.78, 1.18], "O49": [6.73, 0.81, 8.49], "O51": [3.88, 5.27, 3.28], "O55": [1.39, 4.9, 2.63], "O66": [7.4, 7.29, 8.37], "Si84": [9.43, 6.25, 0.85], "Si102": [8.68, 6.31, 8.63], "Si103": [7.47, 1.66, 9.64], "Si104": [0.29, 3.92, 2.01], "Si108": [2.63, 5.93, 2.54], "Te110": [8.97, 3.8, 10.7]}}, {"charge": "−1", "unpaired_electrons": 1, "carriers": "on or beside the defect", "lowest_of_the_charges_tried_at_fermi_levels": "above 3.83 eV", "formation_energy_in_r2scan_ev": 8.34, "correction_included_in_hse06_ev": 0.07, "bonds_of_the_added_Te": "N at 2.03, N at 2.13, N at 2.15, O at 2.19 Å", "atoms_with_most_spin": [{"atom": "Te110", "spin": 0.44}, {"atom": "O47", "spin": 0.14, "from_the_added_atom_angstrom": 2.2, "bonds": "Si at 1.58, Te at 2.19 Å"}], "unpaired_electrons_tried_in_either_method": [1], "starts": {"HSE06": 1, "r²SCAN": 18}, "largest_force_ev_per_angstrom": 0.026, "relaxed_positions_of_atoms_that_moved_over_0.15_angstrom": {"N2": [7.76, 3.17, 9.06], "N14": [6.51, 1.99, 0.35], "N34": [9.03, 0.89, 9.92], "N37": [8.65, 5.71, 10.21], "N41": [10.14, 4.78, 1.25], "O49": [6.71, 0.77, 8.48], "O51": [3.81, 5.2, 3.28], "O55": [1.33, 4.93, 2.6], "Si84": [9.41, 6.25, 0.82], "Si102": [8.7, 6.3, 8.62], "Si103": [7.49, 1.61, 9.63], "Si104": [0.24, 3.92, 1.98], "Si108": [2.6, 5.91, 2.52], "Te110": [8.76, 3.78, 10.84]}}]}